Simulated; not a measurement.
{"formula": "AgV4S8", "space_group": "Pm", "property": "altermagnetism and spin splitting", "method": {"name": "r²SCAN+rVV10", "program": "dft", "known_error": "Its classing of a given order agreed with a second analysis for all 137 antiferromagnets in our tests, so it is as sure as the calculated order and structure."}, "notes": ["In the calculated order, spins are opposed in all of the V2–V4 pairs at 3.14 Å and in all of the V1–V3 pairs at 3.15 Å. An element's sites are numbered as they come in the structure. The real crystal's pattern can be another.", "The remaining notes are on the crystal's structure and ground state.", "Without a U, r²SCAN+rVV10 can turn an insulating sulfide or selenide with moments into a metal, as r²SCAN did GaV₄S₈ in our tests, though most such metals had no gap in HSE06 either.", "r²SCAN+rVV10 can give a metal moments that are too large, or that the real one lacks, and can choose the wrong order."], "values": {"is_altermagnet": false, "largest_spin_moment_within_a_sphere_μB": 0.86}, "structure": {"cell": {"a": 5.556, "b": 3.195, "c": 13.135, "beta": 97.98}, "sites": [["Ag", "1a", 0, 0, 0], ["V", "1a", 0.0786, 0, 0.2584], ["V", "1a", 0.228, 0, 0.7065], ["V", "1b", 0.5659, 0.5, 0.2573], ["V", "1b", 0.7135, 0.5, 0.7061], ["S", "1a", 0.372, 0, 0.1425], ["S", "1a", 0.4447, 0, 0.3697], ["S", "1a", 0.8512, 0, 0.597], ["S", "1a", 0.9239, 0, 0.8168], ["S", "1b", 0.3481, 0.5, 0.5938], ["S", "1b", 0.4239, 0.5, 0.8217], ["S", "1b", 0.8667, 0.5, 0.1452], ["S", "1b", 0.9418, 0.5, 0.3677]], "relaxed_in": "r²SCAN+rVV10", "starting_structure": "a guess, made by putting other elements into another crystal's structure, and relaxing or resizing it with learned potentials"}, "ground_state": {"method": "r²SCAN+rVV10", "program": "dft", "energy_above_hull_meV_per_atom": 21, "magnetic_order": "antiferromagnetic"}, "notes_on_the_results": {"notes": ["It isn't an altermagnet, since a translation takes one spin's atoms to the other's, which makes the two spins' bands the same at every k-point. None of the orders that were searched is one.", "The remaining notes are on the crystal's structure and ground state.", "Another structure of this formula, one from Alexandria in space group C2/m, lies 9 meV per atom below the crystal."]}}